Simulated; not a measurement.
{"formula": "Zn4TeSe2S", "space_group": "I-42m", "property": "Pockels effect", "method": {"name": "r²SCAN perturbation theory for χ⁽²⁾, the Raman tensors, the Born charges and the vibrations at Γ, in a clamped cell at 0 K and at low optical frequency", "program": "The DFT code, with our own scripts for combining those by Veithen, Gonze and Ghosez's formula", "known_error": "In our tests on ten bulk crystals with gaps over 1.5 eV in r²SCAN, a main entry was typically 16% from the measured one and 0.6 to 1.3 times it, but three or four times off against films of AlN and GaN, and other entries were rougher."}, "notes": ["r is in Voigt's notation, with x, y and z along a, b and c. Symmetry gives the entries that aren't listed, and all change sign in the inverted crystal.", "Each largest value is over all polarisations of the light and directions of the field. The field's sense, which isn't given, is the one that makes r positive, and its parts' signs follow that.", "A field E changes the refractive index n by −n³rE/2.", "The values leave out spin–orbit coupling.", "The remaining notes are on the crystal's structure and ground state.", "The gap in r²SCAN is typically 20 to 30% too narrow, by our tests.", "With spin–orbit coupling a gap in r²SCAN is usually too narrow, so it needn't be nearer the real one than the gap without."], "values": {"largest_r_pm_per_V": 2.88, "largest_n3r_pm_per_V": 48.7, "largest_n3r_over_the_permittivity_along_the_field_pm_per_V": 5.0, "of_the_largest_r": {"light_polarised": "at θ = 55° from z and φ = 45° from x", "field": "at θ = 55° from z and φ = 45° from x", "electrons_part_pm_per_V": 2.59, "ions_part_pm_per_V": 0.29, "clamped_permittivity_along_the_field": 9.72, "vibrations_that_give_most": [{"frequency_cm-1": 290, "part_pm_per_V": 0.13, "kinetic_energy": "82% on S and 15% on Zn"}, {"frequency_cm-1": 199, "part_pm_per_V": -0.1, "kinetic_energy": "55% on Se and 41% on Zn"}, {"frequency_cm-1": 201, "part_pm_per_V": 0.1, "kinetic_energy": "58% on Se and 33% on Zn"}]}, "r_pm_per_V": {"r63": -2.5, "r41": -2.49}, "electrons_parts_pm_per_V": {"r63": -2.26, "r41": -2.24}, "ions_parts_pm_per_V": {"r63": -0.24, "r41": -0.25}, "refractive_indices_for_light_polarised": {"across c": 2.562, "along c": 2.574}}, "structure": {"cell": {"a": 5.711, "c": 11.396}, "sites": [["Zn", "8i", 0.2302, 0.2302, 0.3737], ["Te", "2a", 0, 0, 0], ["Se", "4d", 0, 0.5, 0.25], ["S", "2b", 0, 0, 0.5]], "relaxed_in": "r²SCAN", "starting_structure": "a calculated one from the Alexandria database"}, "ground_state": {"method": "r²SCAN", "program": "dft", "energy_above_hull_meV_per_atom": 22, "magnetic_order": "none"}, "notes_on_the_results": {"notes": ["The electrons' response keeps r²SCAN's own gap, which is about 1.9 eV on its k-mesh, though a mesh can miss the band edges. The cell is clamped, as above its acoustic resonances, so the part that a piezoelectric strain adds is left out.", "The product n³r is largest for about the same light and field as r.", "The ratio of n³r to the clamped permittivity along the field is largest for about the same light and field as r."]}, "run_times": {"this_property": ["r²SCAN DFPT Raman tensors and χ⁽²⁾ with their ground state (8 atoms, 4×4×4 k-mesh, 9×9×9 k-mesh for the density and further k-points of its own for the field's response): 3.1 min on 16 vCPUs (AMD EPYC).", "r²SCAN DFPT Γ-point phonons, permittivity and Born charges with their ground state (8 atoms, 75 k-points, 7×7×7 k-mesh for the density and further k-points of its own for the field's response): 44 s on 16 vCPUs (AMD EPYC).", "Together these used 62 vCPU-minutes."]}}